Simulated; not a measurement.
{"material": "amorphous Be₂Y₂O₅ on monolayer MoS₂", "family": "amorphous insulators on monolayer channels", "design": {"channel": "MoS2", "host": "Be", "guest": "Y", "share": 0.5, "nitrogen": 0}, "what": "one periodic stack of amorphous Be₂Y₂O₅ and monolayer MoS₂, with two interfaces", "formula": "Be28Mo12Y28H8O74S24", "method": "A stack is periodic, with one perfect trigonal prismatic sheet of 12 formula units between the two faces of a film of the insulator. The film was melted and quenched alone by the learned potential PET-MAD, with every mass set to 25 u, and four hydrogens on each face, which extra anions balance (two H₂O in an oxide). Restraints kept it within 21 Å, the anions apart, and each hydrogen on an anion near its face. That potential, with D3's dispersion, laid the sheet on the film and set the stack's height. Then r²SCAN+rVV10 relaxed its atoms for up to about eight steps at Γ, and r²SCAN at one other k-point lined up the sheet and the film's middle by the potentials at their atoms. The insulator's edges are medians over 6 cells of the glass alone, which PET-MAD quenched and r²SCAN relaxed. They are from PBE0 with 1/ε∞ of exact exchange, in one snapshot of PET-MAD's zero-point and 300 K vibrations. The sheet is cut from the 2H crystal, as r²SCAN+rVV10 relaxes that. Its edges are the free sheet's in HSE06, each moved as spin–orbit coupling moves r²SCAN's. The code is our DFT code, but for the crystal, the spin–orbit shifts and the glass's ε∞, which are VASP's.", "check_against_measurements": {"summary": "This method failed its check, against 20 barriers for holes by photoemission on MoS₂ and WS₂ of one or more layers. A change of insulator was 1.31 eV off (root mean square), where 0.5 was allowed and predicting no change gives 1.28. The values were 1.0 eV off, and the worst, one each of TiO₂ and ZnO, 2.5 eV. Three changes of channel on silica were 0.95 eV off, against 0.57. Six conduction edges by internal photoemission were from 0.4 eV too low to 1.4 eV too high. These figures are from before hydrogen was tethered to the anions in the melt. The channel's gap, which the barrier for electrons subtracts, is unchecked, as are the density, the permittivity and the bonds.", "properties": {}}, "caveats": ["The barriers rest on the dipoles of the film's faces, which the potential and the assumed amount of hydrogen set, and the standard errors leave that out. The potential feels no long-range field, and nothing keeps a film unpolarised. So a stack's barriers are for the film's middle, between faces whose own can differ by 2 eV. An insulator that is grown on a sheet may meet it quite differently, and its screening of the sheet's gap isn't included.", "A stack has a gap if r²SCAN gives it over 0.3 eV at its one k-point. The others are averaged in, and the mean is unsound if they are the majority.", "By our own rule, a cell is partly crystallised if its cations' strongest Bragg peak is over half a perfect crystal's. Glassy ones have 0.15 to 0.4 of it, and some lie between.", "The hybrid's gaps of these glasses can miss those of real films by about 2 eV either way. Silica's is 9.9 eV against a measured 8.9 (Afanas'ev and Stesmans, 2000).", "The quick quench leaves defects in some films, such as molecules of water, or silicon with under four anions."], "this_stack": {"electron_barrier_ev": 3.44, "hole_barrier_ev": 1.051, "r2scan_gap_at_one_k_point_ev": 1.868}, "mean_of_all_stacks": {"electron_barrier_ev": 3.747, "hole_barrier_ev": 0.743, "percent_with_a_gap": 100.0}, "partly_crystallised": false, "strongest_bragg_peak_of_the_cations": 0.169, "closest_pair_across_without_hydrogen": {"atoms": "S–O", "angstrom": 3.05}, "hydrogens_on_no_anion": 0, "oxygens_with_two_or_more_hydrogens": 0, "quench_ps": 15.3, "structure_from_learned_potential": {"lattice_angstrom": [[11.0, 0.0, 0.0], [-5.5, 9.526, 0.0], [0.0, 0.0, 24.294]], "sites_fractional": [["Mo", 0.1696, 0.6601, 0.0629], ["S", 0.8362, 0.3259, 0.999], ["S", 0.836, 0.3287, 0.1262], ["Mo", 0.3362, 0.9924, 0.0629], ["S", 0.0022, 0.6596, 0.9985], ["S", 0.0026, 0.6598, 0.1267], ["Mo", 0.1703, 0.1585, 0.0629], ["S", 0.8363, 0.8254, 0.9984], ["S", 0.8365, 0.8245, 0.1263], ["Mo", 0.337, 0.4915, 0.0633], ["S", 0.0037, 0.1593, 0.9989], ["S", 0.0045, 0.1585, 0.1267], ["Mo", 0.5022, 0.8258, 0.0627], ["S", 0.1693, 0.4912, 0.0004], ["S", 0.1693, 0.4928, 0.1272], ["Mo", 0.5036, 0.3261, 0.0634], ["S", 0.1702, 0.9927, 0.9988], ["S", 0.1694, 0.9919, 0.1268], ["Mo", 0.6699, 0.6584, 0.0624], ["S", 0.3372, 0.3243, 0.9997], ["S", 0.3365, 0.3254, 0.1274], ["Mo", 0.8369, 0.9917, 0.0626], ["S", 0.5029, 0.6594, 0.999], ["S", 0.5035, 0.6599, 0.1258], ["Mo", 0.6692, 0.1595, 0.063], ["S", 0.3365, 0.8261, 0.9988], ["S", 0.336, 0.8264, 0.1268], ["Mo", 0.8353, 0.4935, 0.0624], ["S", 0.503, 0.1595, 0.9992], ["S", 0.5025, 0.1592, 0.1272], ["Mo", 0.003, 0.8258, 0.0625], ["S", 0.6685, 0.4913, 0.9985], ["S", 0.67, 0.4935, 0.1271], ["Mo", 0.0021, 0.3247, 0.0634], ["S", 0.6694, 0.9924, 0.9989], ["S", 0.6697, 0.9921, 0.1266], ["Be", 0.523, 0.001, 0.4817], ["O", 0.1336, 0.6853, 0.4418], ["O", 0.386, 0.4352, 0.375], ["Y", 0.6051, 0.5094, 0.3959], ["O", 0.2717, 0.5506, 0.4486], ["O", 0.9437, 0.8411, 0.3524], ["O", 0.4267, 0.9549, 0.7441], ["O", 0.7564, 0.8634, 0.8146], ["Be", 0.0628, 0.2379, 0.8062], ["Be", 0.6623, 0.9955, 0.5514], ["O", 0.8239, 0.0704, 0.5672], ["O", 0.2108, 0.5703, 0.6367], ["Be", 0.8161, 0.6276, 0.4926], ["Be", 0.2673, 0.6758, 0.4237], ["O", 0.831, 0.0839, 0.3691], ["O", 0.4915, 0.7046, 0.8404], ["O", 0.5686, 0.846, 0.5971], ["Y", 0.808, 0.0375, 0.6569], ["Be", 0.5552, 0.2458, 0.2903], ["O", 0.9839, 0.8758, 0.5757], ["Y", 0.3733, 0.9732, 0.3777], ["Be", 0.5545, 0.4568, 0.5304], ["Y", 0.9877, 0.1397, 0.2996], ["O", 0.0982, 0.1506, 0.3921], ["Y", 0.156, 0.9931, 0.6367], ["O", 0.8572, 0.9434, 0.4452], ["O", 0.315, 0.7059, 0.5409], ["O", 0.6177, 0.7072, 0.3604], ["O", 0.9929, 0.2227, 0.4672], ["O", 0.9634, 0.2678, 0.6739], ["O", 0.8444, 0.9397, 0.2519], ["O", 0.1433, 0.6635, 0.7822], ["Y", 0.6468, 0.8916, 0.41], ["O", 0.8224, 0.6768, 0.4336], ["Be", 0.6496, 0.7323, 0.8456], ["O", 0.0677, 0.4718, 0.5221], ["O", 0.4996, 0.3999, 0.4716], ["O", 0.8722, 0.1972, 0.2314], ["O", 0.1178, 0.5855, 0.8844], ["Y", 0.1652, 0.8345, 0.514], ["O", 0.5745, 0.0851, 0.5415], ["O", 0.3204, 0.4524, 0.8851], ["Y", 0.0814, 0.3694, 0.5979], ["Y", 0.7549, 0.7331, 0.2888], ["O", 0.1634, 0.2197, 0.6101], ["O", 0.8174, 0.6241, 0.764], ["O", 0.7017, 0.5829, 0.5379], ["Be", 0.2136, 0.7332, 0.3012], ["O", 0.5749, 0.8874, 0.4965], ["O", 0.407, 0.448, 0.795], ["Y", 0.2539, 0.5679, 0.8208], ["Be", 0.2477, 0.5486, 0.5125], ["O", 0.1656, 0.8313, 0.3265], ["Be", 0.0138, 0.5549, 0.4801], ["O", 0.527, 0.1199, 0.6492], ["O", 0.553, 0.3859, 0.3037], ["Y", 0.4116, 0.1732, 0.4992], ["O", 0.3441, 0.7647, 0.2684], ["O", 0.6283, 0.5858, 0.8612], ["Be", 0.9891, 0.3554, 0.4766], ["O", 0.1341, 0.0583, 0.2908], ["O", 0.3645, 0.9607, 0.4706], ["Y", 0.132, 0.6782, 0.6946], ["Y", 0.1595, 0.251, 0.7046], ["O", 0.6881, 0.5688, 0.6581], ["O", 0.1046, 0.8612, 0.7107], ["O", 0.3002, 0.1518, 0.6989], ["O", 0.3984, 0.7791, 0.3866], ["O", 0.9885, 0.0273, 0.6904], ["O", 0.2766, 0.4338, 0.5413], ["O", 0.8386, 0.5951, 0.2899], ["Y", 0.6328, 0.4168, 0.809], ["O", 0.6994, 0.8295, 0.7007], ["Be", 0.9191, 0.8462, 0.42], ["O", 0.8241, 0.4096, 0.8227], ["Y", 0.7806, 0.2594, 0.3846], ["Y", 0.3856, 0.607, 0.3251], ["O", 0.0751, 0.9267, 0.4526], ["O", 0.4323, 0.1132, 0.3085], ["O", 0.4211, 0.2206, 0.8163], ["Y", 0.3198, 0.2441, 0.3235], ["Y", 0.9682, 0.6357, 0.3695], ["O", 0.456, 0.3418, 0.5732], ["Y", 0.5053, 0.3161, 0.6621], ["O", 0.7493, 0.437, 0.3721], ["Y", 0.8789, 0.6481, 0.6013], ["Be", 0.2831, 0.2985, 0.563], ["Be", 0.9435, 0.1039, 0.4163], ["Y", 0.8926, 0.8472, 0.7503], ["O", 0.058, 0.8766, 0.8232], ["Be", 0.2256, 0.6773, 0.5934], ["Be", 0.7246, 0.4424, 0.3059], ["Y", 0.2759, 0.0204, 0.7704], ["O", 0.942, 0.333, 0.3169], ["O", 0.1916, 0.3697, 0.2975], ["Be", 0.0984, 0.4334, 0.3114], ["O", 0.3201, 0.141, 0.4078], ["Be", 0.16, 0.0641, 0.4194], ["O", 0.5359, 0.6459, 0.256], ["Y", 0.8568, 0.3012, 0.7504], ["O", 0.1415, 0.7534, 0.605], ["O", 0.1507, 0.5867, 0.3275], ["O", 0.9456, 0.6258, 0.5166], ["Y", 0.5731, 0.8607, 0.7671], ["Y", 0.976, 0.6311, 0.8329], ["Be", 0.468, 0.5415, 0.8536], ["Be", 0.543, 0.0604, 0.7039], ["O", 0.1054, 0.3765, 0.7743], ["Be", 0.0852, 0.9171, 0.3183], ["Be", 0.7769, 0.5289, 0.7072], ["Be", 0.4762, 0.797, 0.5444], ["Be", 0.4742, 0.0646, 0.5916], ["O", 0.6696, 0.364, 0.7251], ["Be", 0.8383, 0.2863, 0.2687], ["O", 0.9142, 0.5419, 0.6757], ["O", 0.6911, 0.0839, 0.7227], ["Be", 0.408, 0.5127, 0.7392], ["O", 0.323, 0.0304, 0.5739], ["O", 0.5964, 0.0733, 0.421], ["Y", 0.257, 0.3481, 0.4482], ["O", 0.168, 0.185, 0.7967], ["O", 0.3915, 0.435, 0.6855], ["Be", 0.3263, 0.2843, 0.8107], ["Y", 0.54, 0.6609, 0.6508], ["Y", 0.9806, 0.0349, 0.5213], ["O", 0.709, 0.2925, 0.2814], ["O", 0.4215, 0.6572, 0.7311], ["O", 0.9228, 0.42, 0.4408], ["O", 0.2195, 0.1805, 0.5109], ["O", 0.9028, 0.1574, 0.8111], ["H", 0.79, 0.9519, 0.2239], ["H", 0.5031, 0.6283, 0.2186], ["H", 0.8125, 0.1474, 0.201], ["H", 0.3979, 0.8472, 0.2468], ["H", 0.0993, 0.5396, 0.9196], ["H", 0.0487, 0.9318, 0.8519], ["H", 0.3141, 0.4578, 0.9243], ["H", 0.8508, 0.0583, 0.8212]]}, "structure_after_r2scan": {"lattice_angstrom": [[11.0, 0.0, 0.0], [-5.5, 9.526, 0.0], [0.0, 0.0, 24.294]], "sites_fractional": [["Mo", 0.1711, 0.6538, 0.0614], ["S", 0.8382, 0.3202, 0.9967], ["S", 0.8371, 0.322, 0.1249], ["Mo", 0.3379, 0.9865, 0.0611], ["S", 0.0046, 0.6545, 0.9969], ["S", 0.0042, 0.6537, 0.1256], ["Mo", 0.1714, 0.1529, 0.0614], ["S", 0.8382, 0.8202, 0.9964], ["S", 0.8373, 0.8187, 0.1251], ["Mo", 0.3377, 0.4856, 0.0616], ["S", 0.0049, 0.1534, 0.997], ["S", 0.0052, 0.1524, 0.1256], ["Mo", 0.5038, 0.8199, 0.0608], ["S", 0.17, 0.4854, 0.9986], ["S", 0.1708, 0.4864, 0.1261], ["Mo", 0.5051, 0.32, 0.0615], ["S", 0.1714, 0.987, 0.9968], ["S", 0.1714, 0.9862, 0.1257], ["Mo", 0.6712, 0.6528, 0.0605], ["S", 0.3383, 0.3185, 0.9975], ["S", 0.3383, 0.3195, 0.1261], ["Mo", 0.8383, 0.9864, 0.0611], ["S", 0.5041, 0.6531, 0.9967], ["S", 0.5046, 0.6534, 0.1245], ["Mo", 0.6713, 0.1539, 0.061], ["S", 0.3371, 0.8195, 0.9966], ["S", 0.3379, 0.8203, 0.1254], ["Mo", 0.8376, 0.4874, 0.0608], ["S", 0.5047, 0.1535, 0.9968], ["S", 0.5047, 0.1531, 0.1257], ["Mo", 0.0047, 0.8204, 0.0611], ["S", 0.6707, 0.4859, 0.9963], ["S", 0.6716, 0.4874, 0.1255], ["Mo", 0.0036, 0.319, 0.0618], ["S", 0.6714, 0.9868, 0.9968], ["S", 0.6709, 0.9863, 0.1252], ["Be", 0.524, 0.0017, 0.483], ["O", 0.1374, 0.69, 0.4429], ["O", 0.3859, 0.4319, 0.3744], ["Y", 0.6058, 0.5039, 0.395], ["O", 0.2713, 0.5504, 0.4481], ["O", 0.9424, 0.8419, 0.3534], ["O", 0.4287, 0.9616, 0.7459], ["O", 0.7591, 0.8702, 0.8158], ["Be", 0.0618, 0.2484, 0.8053], ["Be", 0.6633, 0.9974, 0.5524], ["O", 0.8253, 0.0735, 0.5679], ["O", 0.2035, 0.5644, 0.6368], ["Be", 0.8172, 0.6269, 0.4937], ["Be", 0.268, 0.6772, 0.4243], ["O", 0.8266, 0.0761, 0.3685], ["O", 0.494, 0.7116, 0.8416], ["O", 0.5698, 0.8463, 0.5984], ["Y", 0.8089, 0.0402, 0.6577], ["Be", 0.5578, 0.2472, 0.2877], ["O", 0.984, 0.8774, 0.5765], ["Y", 0.3737, 0.9733, 0.379], ["Be", 0.5549, 0.4573, 0.5309], ["Y", 0.9867, 0.136, 0.3004], ["O", 0.0952, 0.148, 0.393], ["Y", 0.156, 0.996, 0.6377], ["O", 0.855, 0.9405, 0.4463], ["O", 0.3156, 0.7046, 0.542], ["O", 0.6161, 0.7035, 0.3625], ["O", 0.9827, 0.2231, 0.4648], ["O", 0.9625, 0.2682, 0.6738], ["O", 0.8475, 0.9384, 0.2498], ["O", 0.1523, 0.681, 0.784], ["Y", 0.6448, 0.8884, 0.4114], ["O", 0.8223, 0.6712, 0.4336], ["Be", 0.6521, 0.739, 0.8467], ["O", 0.069, 0.4744, 0.5219], ["O", 0.5015, 0.4002, 0.4716], ["O", 0.8707, 0.1937, 0.2311], ["O", 0.1135, 0.5839, 0.8845], ["Y", 0.1665, 0.8377, 0.5156], ["O", 0.5747, 0.0857, 0.5429], ["O", 0.321, 0.4608, 0.8859], ["Y", 0.0767, 0.3648, 0.5967], ["Y", 0.7554, 0.7358, 0.291], ["O", 0.1628, 0.2195, 0.6101], ["O", 0.8156, 0.6273, 0.7654], ["O", 0.703, 0.5818, 0.539], ["Be", 0.2121, 0.7303, 0.3032], ["O", 0.575, 0.8874, 0.4979], ["O", 0.4081, 0.4541, 0.7961], ["Y", 0.2566, 0.5769, 0.82], ["Be", 0.248, 0.5484, 0.5126], ["O", 0.1644, 0.8285, 0.3285], ["Be", 0.0182, 0.5614, 0.4811], ["O", 0.5253, 0.1231, 0.65], ["O", 0.5524, 0.3863, 0.3022], ["Y", 0.4119, 0.1741, 0.4996], ["O", 0.3388, 0.7612, 0.2676], ["O", 0.6291, 0.5914, 0.8628], ["Be", 0.9918, 0.3617, 0.4755], ["O", 0.1344, 0.0548, 0.2916], ["O", 0.3658, 0.9615, 0.4717], ["Y", 0.1355, 0.6798, 0.6956], ["Y", 0.159, 0.2547, 0.7047], ["O", 0.6919, 0.5739, 0.6596], ["O", 0.1026, 0.8616, 0.7109], ["O", 0.2994, 0.155, 0.7002], ["O", 0.3981, 0.7788, 0.3864], ["O", 0.9893, 0.0303, 0.6914], ["O", 0.2741, 0.4314, 0.5404], ["O", 0.8379, 0.5976, 0.2916], ["Y", 0.6308, 0.4198, 0.8101], ["O", 0.6999, 0.833, 0.7027], ["Be", 0.9185, 0.8439, 0.4209], ["O", 0.8243, 0.4151, 0.8228], ["Y", 0.7865, 0.2566, 0.3889], ["Y", 0.3845, 0.6047, 0.3266], ["O", 0.0742, 0.9256, 0.4535], ["O", 0.4395, 0.1135, 0.309], ["O", 0.4184, 0.2242, 0.8172], ["Y", 0.3218, 0.2418, 0.3229], ["Y", 0.9659, 0.6288, 0.3709], ["O", 0.4541, 0.3426, 0.5735], ["Y", 0.5032, 0.3186, 0.6628], ["O", 0.746, 0.425, 0.3695], ["Y", 0.8817, 0.6502, 0.6029], ["Be", 0.2822, 0.2983, 0.5629], ["Be", 0.9396, 0.0991, 0.4163], ["Y", 0.8925, 0.8505, 0.7507], ["O", 0.0564, 0.8808, 0.8244], ["Be", 0.2232, 0.6742, 0.5939], ["Be", 0.725, 0.4416, 0.303], ["Y", 0.2739, 0.021, 0.7715], ["O", 0.936, 0.3288, 0.3172], ["O", 0.1867, 0.3649, 0.2979], ["Be", 0.0939, 0.429, 0.312], ["O", 0.319, 0.1403, 0.4078], ["Be", 0.1587, 0.0628, 0.4201], ["O", 0.5378, 0.6552, 0.257], ["Y", 0.8549, 0.3092, 0.7477], ["O", 0.1415, 0.753, 0.6063], ["O", 0.1479, 0.5823, 0.3288], ["O", 0.9481, 0.6286, 0.5181], ["Y", 0.5754, 0.8677, 0.7681], ["Y", 0.9759, 0.6359, 0.8319], ["Be", 0.4693, 0.5492, 0.8541], ["Be", 0.5436, 0.0657, 0.7049], ["O", 0.1067, 0.3876, 0.7731], ["Be", 0.084, 0.9134, 0.3195], ["Be", 0.7763, 0.532, 0.7087], ["Be", 0.4764, 0.7965, 0.5459], ["Be", 0.4734, 0.0661, 0.5925], ["O", 0.667, 0.3663, 0.7263], ["Be", 0.8352, 0.2845, 0.2677], ["O", 0.9149, 0.541, 0.6797], ["O", 0.6916, 0.0883, 0.7225], ["Be", 0.4068, 0.5177, 0.7402], ["O", 0.3223, 0.0318, 0.5745], ["O", 0.5971, 0.0734, 0.4229], ["Y", 0.2567, 0.3474, 0.4475], ["O", 0.1663, 0.194, 0.7975], ["O", 0.3929, 0.4405, 0.6867], ["Be", 0.3247, 0.2893, 0.8112], ["Y", 0.544, 0.6647, 0.6525], ["Y", 0.9805, 0.0354, 0.5219], ["O", 0.7094, 0.3013, 0.2709], ["O", 0.4191, 0.6623, 0.7327], ["O", 0.9277, 0.4309, 0.4402], ["O", 0.218, 0.1803, 0.5103], ["O", 0.9018, 0.1666, 0.8096], ["H", 0.7856, 0.9504, 0.2254], ["H", 0.5038, 0.6512, 0.2202], ["H", 0.8092, 0.1442, 0.2011], ["H", 0.3955, 0.8518, 0.2512], ["H", 0.0833, 0.5173, 0.9141], ["H", 0.0448, 0.9371, 0.8521], ["H", 0.3143, 0.4779, 0.9242], ["H", 0.852, 0.0671, 0.8191]]}, "definitions": "The barrier for holes is the channel's valence edge less the insulator's, and that for electrons is the insulator's conduction edge less the channel's. By our own rule, the glass's valence edge passes over one filled level for every 20 anions, which in oxides usually puts it 0.2 to 0.7 eV under the highest, and with nitrogen can put it further. Its conduction edge passes over up to as many empty levels that are spread over fewer than ten atoms.", "run_times": ["r²SCAN and HSE06 on the channel in our DFT code, 2 runs (3 to 12 atoms): 8 to 30 s each on 16 vCPUs (AMD EPYC, Intel Xeon).", "melt, quench and vibrations of the glass with PET-MAD, 6 runs (117 atoms): 1,626 to 2,444 s each on 4 vCPUs (AMD EPYC).", "r²SCAN relaxation of the glass in our DFT code, 6 runs (117 atoms): 111 to 686 s each on 16 vCPUs (AMD EPYC, Intel Xeon).", "levels of the glass in our DFT code, once with HSE06 and twice with dielectric-dependent PBE0, 6 runs (117 atoms): 167 to 436 s each on 16 vCPUs (AMD EPYC, Intel Xeon).", "melt and quench of the film with PET-MAD, 16 runs (138 atoms): 2,258 to 4,412 s each on 4 vCPUs (AMD EPYC).", "relaxation of the sheet on the film with PET-MAD and D3, 16 runs (174 atoms): 532 to 714 s each on 4 vCPUs (AMD EPYC).", "r²SCAN+rVV10 relaxation of the stack in our DFT code, 16 runs (174 atoms): 68 to 179 s each on 16 vCPUs (AMD EPYC, Intel Xeon)."]}